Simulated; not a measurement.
{"formula": "Ba2Ca3Pt2", "space_group": "C2/m", "property": "relaxed structure and formation energy", "method": {"name": "r²SCAN", "program": "our DFT code", "known_error": "On layered and molecular crystals in our tests, it missed measured formation enthalpies by 0.09 eV per atom on average, and without dispersion forces made volumes 4% too large. Its competing phases and elements may have used any of our builds. Put on one zero, their energies agreed within 0.13 meV per atom in nine of ten, but about one magnetic run in fifty ended in another state."}, "notes": ["A learned potential took the relaxation's first steps, and DFT finished it. No distortion of lower symmetry was looked for, except any that an order of spins or orbitals brings, so the crystal may be unstable against one.", "The values with spin–orbit coupling rest on a further run, with no atom moved. All the others leave it out. In our tests on six compounds, our DFT code and VASP differed by 0.01 eV per atom on average in the coupling's effect on the formation energy.", "The hull is built from a list of measured and predicted phases of these elements, in the same method. Most of those were relaxed by a learned potential and then loosely by DFT, which in a few left the potential's cell as it was.", "In our tests the cohesive energies of 22 transition metals missed by 0.4 eV per atom on average, and a compound carries its elements' errors in proportion.", "The states at the Fermi level are averaged over about 0.1 eV.", "A label such as Ca1 counts that element's sites, in the structure's order.", "The formation energy is relative to bcc Ba, fcc Ca and fcc Pt.", "Our list of phases has no other structure of this formula, so none was compared."], "caution": "Some of these results are doubtful; see the notes after them.", "values": {"formation_energy_eV_per_atom": -0.631, "energy_above_hull_meV_per_atom": 74, "cohesive_energy_eV_per_atom": 3.73, "band_gap_eV": 0.0, "states_at_fermi_level_per_eV_per_atom": 0.52, "unenhanced_sommerfeld_coefficient_mJ_per_K2_per_mol_of_atoms": 1.23, "density_g_per_cm3": 5.45, "volume_Å3_per_atom": 34.19, "magnetic_order": "none", "formation_energy_with_spin_orbit_eV_per_atom": -0.598, "band_gap_with_spin_orbit_eV": 0.0, "states_at_fermi_level_with_spin_orbit_per_eV_per_atom": 0.52, "dimensions_of_bonding": 2, "is_polar": false, "nearest_neighbours_Å": {"Ca–Pt": 2.92, "Ba–Pt": 3.16}, "neighbours": {"Ba": "2 Pt at 3.16 Å (83° apart) and 8 Ca at 3.94 to 4.20 Å", "Ca1": "4 Pt at 3.15 Å, 2 Ca at 3.60 Å and 2 Ba at 3.95 Å", "Ca2": "3 Pt (2 at 2.92 and 1 at 3.10 Å), 3 Ca (2 at 3.48 and 1 at 3.60 Å) and 5 Ba (2 at 3.94, 1 at 4.05 and 2 at 4.13 Å)", "Pt": "5 Ca (2 at 2.92, 1 at 3.10 and 2 at 3.15 Å) and 2 Ba at 3.16 Å"}, "lowest_mixture_of_other_formulas": [{"formula": "Ca7Pt3", "space_group": "Pnma", "share_of_atoms": 0.612, "formation_energy_eV_per_atom": -0.769, "structure_is_by_analogy": true}, {"formula": "Ba3Pt", "space_group": "R-3", "share_of_atoms": 0.327, "formation_energy_eV_per_atom": -0.579, "structure_is_from": "our own calculations"}, {"formula": "Ba2Pt", "space_group": "R-3m", "share_of_atoms": 0.061, "formation_energy_eV_per_atom": -0.723, "structure_is_from": "Alexandria"}], "energy_above_that_mixture_meV_per_atom": 74}, "structure": {"cell": {"a": 13.355, "b": 4.213, "c": 9.604, "beta": 117.64}, "sites": [["Ba", "4i", 0.3335, 0, 0.2105], ["Ca", "2a", 0, 0, 0], ["Ca", "4i", 0.133, 0, 0.4233], ["Pt", "4i", 0.3331, 0, 0.7615]], "relaxed_in": "r²SCAN", "before_relaxation": {"source": "a calculated one from the Alexandria database", "space_group": "C2/m", "cell": {"a": 13.002, "b": 4.32, "c": 9.418, "beta": 116.21}, "sites": [["Ba", "4i", 0.3411, 0, 0.207], ["Ca", "2a", 0, 0, 0], ["Ca", "4i", 0.1338, 0, 0.4275], ["Pt", "4i", 0.3373, 0, 0.7651]]}}, "notes_on_the_results": {"notes": ["The strongest bonds, judged by their lengths, form layers, and the shortest contact between those is Ba–Ca at 4.13 Å.", "No moments survive from a start with parallel spins.", "The Ba–Ca contact of 4.13 Å isn't counted as a bond, but is at most 5% longer than the mean of the bonds in the metals Ba and Ca, so the crystal's bonding may well be three-dimensional after all."]}, "run_times": {"relaxation_and_ground_state": ["The learned potential PET-MAD, first guess at the structure, which DFT may not use (7 atoms): 13 s on 4 vCPUs (AMD EPYC).", "Our DFT code, r²SCAN single point, 3 runs (7 atoms): from 13 s (144 k-points, light settings) to 25 s (48 k-points, spin-polarised) on 4 vCPUs (AMD EPYC), summing to 62 s.", "Our DFT code, r²SCAN single point (7 atoms, 400 k-points): 10 s on 16 vCPUs (AMD EPYC).", "Our DFT code, r²SCAN relaxation (7 atoms, 189 k-points, 6 steps): 14 s on 16 vCPUs (AMD EPYC).", "Our DFT code, r²SCAN single point with band energies (7 atoms, 200 k-points, bands at 270 k-points): 14 s on 16 vCPUs (AMD EPYC).", "Our DFT code, r²SCAN single point with density of states (7 atoms, 108 k-points, 864-point k-mesh for the density of states): 9 s on 16 vCPUs (AMD EPYC).", "Our DFT code, r²SCAN+SOC single point with density of states (7 atoms, 108 k-points, 864-point k-mesh for the density of states): 39 s on 16 vCPUs (AMD EPYC).", "Together these used 28 vCPU-minutes."]}}